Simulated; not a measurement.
{"formula": "YNi2SbO6", "space_group": "R3", "property": "lattice thermal conductivity", "of": {"temperature_K": 600}, "method": {"name": "the phonons' Boltzmann equation with three-phonon, four-phonon and isotope scattering but none by spins, and wave-like tunnelling between branches, on forces from r²SCAN+U", "program": "The DFT code, phono3py 4.13 and FourPhonon 1.3, with our own scripts for the force constants", "known_error": "In our test of r²SCAN near 300 K on 44 crystals that are bonded in three dimensions, it lay typically 13% above single crystals' measured values and 50% above polycrystals', and one in ten was off by a factor of 2. None of those was a metal or a magnet, or held hydrogen."}, "notes": ["The crystal is taken as perfectly ordered, and any mixing of its elements on one kind of site, as in a solid solution, would usually lower the conductivity, and greatly if their masses differ widely.", "The conductivity is a mean over directions, for the perfect lattice as it is at 0 K, whether or not that survives to this temperature.", "The force constants were fitted to the forces in 142 randomly displaced supercells, with Born charges found by perturbation theory with PBEsol+U, on the crystal as relaxed in that, with a U of 6.2 eV on Ni.", "The forces are those of the ferrimagnetic state that was calculated, at 0 K. Heat that the spins carry is left out, and so is their scattering of phonons. That scattering would lower the lattice's part, above all where the spins are disordered. In our test at 300 K, MnF₂, MnO and MnTe, and NiO and Fe₂O₃ with a U, came out at 0.7 to 1.4 times their measured conductivities, but Cr₂O₃ at 3.4 times.", "The strongest bonds set the cubic forces' share, which says little of a loosely held atom.", "The carriers' medians are weighted by the heat that each mode carries, and that of the free path needn't be the product of the other two. These medians follow whichever modes still carry the heat, so more scattering can raise them.", "Branches are counted from the lowest at each wavevector.", "The phonons' mesh has 1,089 wavevectors, and a listed mode's share of the heat is that of all its equivalent wavevectors together. The modes nearest Γ also stand for the longer waves that the mesh misses, so their shares, and those of the lowest frequencies, depend on the mesh.", "Tunnelling between branches is in the conductivity, and is left out of the shares of the heat and of the medians.", "An element's sites are numbered in the order in which the structure lists them.", "The heat capacity and the diffusivity too are the vibrations' alone.", "Wavevectors q are in the reciprocal axes of the conventional cell.", "The values leave out spin–orbit coupling.", "The remaining notes are on the crystal's structure and ground state.", "In our tests on oxides of divalent Mn or Ni, the gap in r²SCAN with a U was mostly too narrow, by up to 1.8 eV.", "r²SCAN+U can choose the wrong magnetic order, or give one to a crystal that really has none."], "structure": {"cell": {"a": 5.279, "c": 14.329}, "sites": [["Y", "3a", 0, 0, 0], ["Ni", "3a", 0, 0, 0.2065], ["Ni", "3a", 0, 0, 0.7131], ["Sb", "3a", 0, 0, 0.5122], ["O", "9b", 0.0075, 0.3516, 0.7807], ["O", "9b", 0.0625, 0.6958, 0.2723]], "relaxed_in": "r²SCAN+U (U = 2.4 eV on Ni)", "starting_structure": "a calculated one from the Alexandria database"}, "values": {"conductivity_W_per_m_K": 4.3, "conductivity_by_axis_W_per_m_K": {"a": 4.2, "b": 4.2, "c": 4.3}, "isotopically_pure_conductivity_W_per_m_K": 4.3, "conductivity_in_100_nm_grains_W_per_m_K": 3.1, "frequency_below_which_heat_is_carried_in_100_nm_grains_cm-1": {"50%": 77, "90%": 174}, "percent_of_heat_by_the_lowest_three_branches_in_100_nm_grains": 84, "lattice_thermal_diffusivity_mm2_per_s": 1.3, "isochoric_heat_capacity_MJ_per_m3_K": 3.34, "heat_carriers": {"median_free_path_nm": 31, "median_speed_km_per_s": 3.3, "median_lifetime_ps": 7.4, "percent_of_heat_capacity_that_carries_half_the_heat": 0.46}, "frequency_below_which_heat_is_carried_cm-1": {"50%": 66, "90%": 143}, "percent_of_heat_by_frequency_cm-1": {"0 to 25": 4, "25 to 50": 34, "50 to 75": 22, "75 to 100": 19, "100 to 125": 9, "125 to 150": 3, "150 to 175": 2, "175 to 200": 2, "200 to 225": 2, "over 225": 4}, "percent_of_heat_by_branch": {"1": 30, "2": 29, "3": 30, "4": 2, "5": 2, "6": 1, "7 to 30": 6}, "modes_that_carry_the_most_heat": [{"branch": 3, "at": "q = (1/11, 0, 0)", "equivalent_wavevectors": 6, "frequency_cm-1": 45, "speed_km_per_s": 6.7, "lifetime_ps": 21, "percent_of_heat": 7.8}, {"branch": 1, "at": "q = (1/11, 0, 0)", "equivalent_wavevectors": 6, "frequency_cm-1": 22, "speed_km_per_s": 3.2, "lifetime_ps": 42, "percent_of_heat": 3.7}, {"branch": 2, "at": "q = (1/11, 0, 0)", "equivalent_wavevectors": 6, "frequency_cm-1": 26, "speed_km_per_s": 3.9, "lifetime_ps": 27, "percent_of_heat": 3.5}, {"branch": 3, "at": "q = (0, 0, 1/3)", "equivalent_wavevectors": 2, "frequency_cm-1": 48, "speed_km_per_s": 6.0, "lifetime_ps": 24, "percent_of_heat": 3.4}, {"branch": 1, "at": "q = (1/11, 0, 1/3)", "equivalent_wavevectors": 6, "frequency_cm-1": 34, "speed_km_per_s": 3.3, "lifetime_ps": 35, "percent_of_heat": 3.3}, {"branch": 2, "at": "q = (0, 1/11, 1/3)", "equivalent_wavevectors": 6, "frequency_cm-1": 37, "speed_km_per_s": 3.7, "lifetime_ps": 27, "percent_of_heat": 3.2}, {"branch": 3, "at": "q = (1/11, 0, 1/3)", "equivalent_wavevectors": 6, "frequency_cm-1": 66, "speed_km_per_s": 6.3, "lifetime_ps": 8.7, "percent_of_heat": 2.9}, {"branch": 1, "at": "q = (0, 1/11, 1/3)", "equivalent_wavevectors": 6, "frequency_cm-1": 34, "speed_km_per_s": 3.3, "lifetime_ps": 26, "percent_of_heat": 2.4}], "heat_capacity_weighted_anharmonic_linewidth_percent_of_frequency": 3.7, "cubic_forces_at_classical_thermal_displacements_percent_of_harmonic": 20, "four_phonon_percent_of_heat_carrying_phonons_scattering": 6, "tunnelling_percent_of_conductivity": 11}, "ground_state": {"method": "r²SCAN+U", "program": "dft", "energy_above_hull_meV_per_atom": 39, "magnetic_order": "ferrimagnetic"}, "notes_on_the_results": {"notes": ["The conductivity would be 6% higher without four-phonon scattering, and unchanged in the relaxation-time approximation.", "Our own correction for the longest sound waves, which phono3py's mesh samples poorly, gives 14% of the conductivity.", "The grains' walls are taken to scatter every phonon. The conductivity in grains includes 0.46 W/(m K) of tunnelling, which was calculated again with the walls' scattering added to the modes' widths.", "Tunnelling isn't calculated again for the mean values without four-phonon scattering and with one isotope of each element, but is held at 0.46 W/(m K).", "By the fitted force constants, the lowest optical mode at Γ is 160 cm⁻¹, moving the atoms mostly along c, with 43% of its kinetic energy on Y, 40% on Ni (26% on Ni2 and 14% on Ni1) and 13% on Sb; and the lowest mode of the waves that double the cell, at q = (1/2, 0, 1/2), is 97 cm⁻¹, with 29% of its kinetic energy on O (20% on O2), 24% on Y, 24% on Sb and 23% on Ni (12% on Ni2 and 11% on Ni1). A mode can be low because its atoms are heavy, so these shares needn't show which atom is held most loosely.", "A separate calculation of its harmonic spectrum, by frozen waves, found no imaginary mode at its own wavevectors.", "The remaining notes are on the crystal's structure and ground state.", "Its opposed Ni moments are equal, as in an antiferromagnet, and it counts as ferrimagnetic only because no symmetry relates their sites."]}, "run_times": {"this_property": ["Drawing of randomly displaced supercells: 1 s on 4 vCPUs (AMD EPYC).", "r²SCAN+U single point, 110 runs (spin-polarised): from 7 s (40 atoms, 9 k-points) to 23 s (50 atoms, 12 k-points) on 16 vCPUs (AMD EPYC), summing to 26 min.", "r²SCAN+U single point, 36 runs (30 atoms, spin-polarised): from 15 s (9 k-points) to 31 s (12 k-points) on 4 vCPUs (AMD EPYC), summing to 13 min.", "PBEsol+U single point, 2 runs (10 atoms, spin-polarised): 11 s (98 k-points) and 17 s (7×7×7 k-mesh) on 4 vCPUs (AMD EPYC).", "PBEsol+U relaxation (10 atoms, 98 k-points, spin-polarised, 5 steps): 15 s on 4 vCPUs (AMD EPYC).", "PBEsol+U single point with band energies (10 atoms, 7×7×7 k-mesh, bands at 92 k-points, spin-polarised): 12 s on 16 vCPUs (AMD EPYC).", "PBEsol+U single point with band energies (10 atoms, 7×7×7 k-mesh, bands at 33 k-points, spin-polarised): 27 s on 4 vCPUs (AMD EPYC).", "PBEsol+U DFPT permittivity and Born charges with their ground state (10 atoms, 5×5×5 k-mesh, further k-points of its own for the field's response, spin-polarised): 23 s on 16 vCPUs (AMD EPYC).", "phono3py and FourPhonon, phonon Boltzmann transport with three-phonon scattering and randomly sampled four-phonon processes, after a fit of force constants to given forces (10 atoms, 1,089 three-phonon q-points): 4.6 min on 16 vCPUs (AMD EPYC).", "Together these used 9.4 vCPU-hours."]}}